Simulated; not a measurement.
{"formula": "Y6Pd2Ag", "space_group": "Immm", "property": "vacancy", "of": {"defect": "Y vacancy", "site": ["Y", "8l", 0, 0.31, 0.2391], "charge": 0}, "method": {"name": "r²SCAN supercell, relaxed in a fixed cell", "program": "dft", "known_error": "In 25 pure metals the vacancy's energy was 0.3 eV from the measured one on average and up to 1.1 eV off; no alloy or metallic compound was checked, and of magnetic compounds only two oxides, whose O vacancies were 0.3 and 0.9 eV too high."}, "notes": ["It is in a supercell of 54 atoms that repeats every 9.7 Å.", "In the compound the chemical potential of Y is at most its element's, and wherever it is lower, the vacancy costs less by as much.", "An element's sites are numbered in the order in which the structure lists them."], "structure": {"cell": {"a": 9.47, "b": 9.743, "c": 10.259}, "sites": [["Y", "8l", 0, 0.31, 0.2391], ["Y", "8m", 0.1992, 0, 0.1705], ["Y", "8n", 0.2852, 0.321, 0], ["Pd", "4g", 0, 0.1579, 0], ["Pd", "4i", 0, 0, 0.3674], ["Ag", "2b", 0, 0.5, 0.5], ["Ag", "2d", 0.5, 0, 0.5]], "relaxed_in": "r²SCAN", "starting_structure": "a calculated one from the Alexandria database"}, "values": {"formation_energy_with_its_atom_put_in_its_element_eV": 1.88, "the_same_with_no_atom_moved_eV": 2.21, "element_as": "hcp Y (space group P6_3/mmc, ferromagnetic in r²SCAN, unlike the real metal; the moments lower that metal by about 40 meV per Y atom)", "change_of_net_moment_muB": 0.0}, "ground_state": {"method": "r²SCAN", "program": "dft", "energy_above_hull_meV_per_atom": 20, "magnetic_order": "none"}, "notes_on_the_results": {"notes": ["Of the sites that DFT relaxed, the cheapest is Y1.", "Relaxing moves the nearest atoms: 2 Pd by between 0.08 Å inwards and 0.18 Å outwards; 2 Ag by between 0.22 Å inwards and 0.25 Å outwards.", "A learned potential (PET-OMat) gave DFT its first guesses, and found no other low minimum by pushing the atoms around this vacancy. Also relaxed: Y3, 0.24 eV higher (its largest move is Ag's 0.47 Å); Y2, 0.33 eV higher (its largest move is Pd's 0.21 Å). That comparison is only on the relaxation's coarser k-points."]}, "run_times": {"this_property": ["The learned potential PET-OMat, relaxations of a supercell with a vacancy (53 atoms, 3 defect positions): 42 s on 16 vCPUs (AMD EPYC).", "r²SCAN relaxation in a fixed cell, 8 runs (15 k-points): from 59 s (53 atoms, 6 steps) to 8.1 min (53 atoms, spin-polarised, 5 steps) on 16 vCPUs, summing to 23 min.", "r²SCAN single point, 19 runs: from 32 s (53 atoms, 15 k-points) to 8.1 min (53 atoms, 15 k-points, spin-polarised) on 16 vCPUs, summing to 76 min.", "r²SCAN single point (18 atoms, 45 k-points): 18 s on 4 vCPUs (Intel Xeon).", "Together these used 27 vCPU-hours.", "Its runs, timed or not, include those on the perfect crystal, but not any shared ones behind its element's energy."]}}